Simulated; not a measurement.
{"formula": "Pr2O3", "space_group": "P-3m1", "property": "Bader charges", "method": {"name": "r²SCAN, with Bader's analysis of the density", "program": "our DFT code", "known_error": "In our tests on ten compounds of lanthanides with 4f in the core, our DFT code's charge on the lanthanide was 0.03 to 0.08 e higher than VASP's, and no other element's differed by more."}, "notes": ["Sites are numbered by element in the order of the structure's list, and are given only where an element's atoms differ by 0.05 e or more.", "A Bader charge is not an oxidation state: in a salt it's usually smaller, and in an alloy it also counts how the atoms share the space.", "Our own script averages the atoms' charges, and gives any maximum of the density on a bond between two like atoms of a non-metal or metalloid to those atoms.", "The remaining notes are on the crystal's structure and ground state.", "Pr is calculated as trivalent, with its 4f electrons held in the core, so their moment and levels are left out. Its PAW file is pslibrary's, regenerated with an added f projector that was set by agreement with VASP.", "Pr's filled 4f level can really lie above the anions' bands, and narrow the gap greatly.", "The gap in r²SCAN is usually too narrow, unless a real 4f level lies inside it."], "values": {"mean_charges_e": {"Pr": 2.15, "O": -1.44}, "charges_of_unlike_sites_e": {"O1": -1.49, "O2": -1.41}, "mean_basin_volumes_Å3": {"Pr": 17.6, "O": 14.9}}, "structure": {"cell": {"a": 3.895, "c": 6.086}, "sites": [["Pr", "2d", "1/3", "2/3", 0.2476], ["O", "1a", 0, 0, 0], ["O", "2d", "1/3", "2/3", 0.6453]], "relaxed_in": "r²SCAN", "starting_structure": "a calculated one from the Materials Project"}, "ground_state": {"method": "r²SCAN", "program": "our DFT code", "energy_above_hull_meV_per_atom": 0, "magnetic_order_without_4f_moments": "none"}, "run_times": {"this_property": ["Our DFT code, r²SCAN single point with Bader charges (5 atoms, 576 k-points): 8 s on 4 vCPUs (AMD EPYC)."]}}